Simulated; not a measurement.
{"formula": "Y6Ru2In", "space_group": "Immm", "property": "surface energy and work function", "of": {"face": "(0 1 1)", "terminations": ["In, with Y at 0.40 Å beneath it as cut", "Y, with Y2Ru at 0.82 Å beneath it as cut"]}, "method": {"name": "r²SCAN on a slab", "program": "dft", "known_error": "In our r²SCAN tests, work functions were 0.2 eV too low on average and up to 0.7 (37 faces of 16 crystals), and five elements' mean surface energies within 21% of measurement; compounds' are untested."}, "notes": ["The surface stress is rough: in our test on one face of a metal, it went from 0.8 to 1.9 N/m with the mesh and the thickness.", "The cut breaks 21.0 Y–Y (3.42 to 3.66 Å), 9.0 Y–In (3.35 to 3.66 Å), 9.0 Y–Ru (3.01 to 3.19 Å) and 1.5 Ru–Ru (3.36 Å) bonds per nm², for the two new faces together.", "The slab's two sides differ, so its energy and stress are their means, and any pair of numbers is in the order of the terminations.", "The slab is bare and stoichiometric. A learned potential (PET-OMat) chose its cut and starting positions, from which r²SCAN relaxed it, with its middle held. A reconstruction may have been missed, and no other thickness was tried."], "structure": {"cell": {"a": 9.413, "b": 9.631, "c": 10.406}, "sites": [["Y", "8l", 0, 0.2964, 0.2395], ["Y", "8m", 0.185, 0, 0.1717], ["Y", "8n", 0.2855, 0.3168, 0], ["Ru", "4g", 0, 0.1743, 0], ["Ru", "4i", 0, 0, 0.3768], ["In", "2b", 0, 0.5, 0.5], ["In", "2d", 0.5, 0, 0.5]], "relaxed_in": "r²SCAN", "starting_structure": "a calculated one from the Alexandria database", "slab": {"atoms": 36, "thickness_A": 14.1, "surface_cell": {"a": 8.51, "b": 8.51, "gamma": 112.8}}}, "values": {"mean_surface_energy_J_per_m2": 1.21, "work_function_eV": [3.48, 3.05], "mean_tensile_surface_stress_averaged_over_directions_N_per_m": 1.1, "outer_atoms_move_out_from_slab_middle_A": [{"In": -0.32}, {"Y": 0.04}]}, "ground_state": {"method": "r²SCAN", "program": "dft", "energy_above_hull_meV_per_atom": 4, "magnetic_order": "none"}, "notes_on_the_results": {"notes": ["Another cut of this face gives 1.2 J/m²."]}, "run_times": {"this_property": ["The learned potential PET-OMat, first guess at the structure, which DFT may not use (18 atoms): 7 s on 4 vCPUs (AMD EPYC).", "The learned potential PET-OMat, screening and relaxations of candidate slabs, 3 runs (at most 112 atoms): from 2.1 min (1 face) to 4.5 min (12 faces) on 16 vCPUs, summing to 8.9 min.", "r²SCAN relaxation in a fixed cell, 5 runs (cell with vacuum): from 53 s (36 atoms, 25 k-points, 5 steps) to 6.5 min (72 atoms, 15 k-points, 6 steps) on 16 vCPUs, summing to 13 min.", "r²SCAN single point, 10 runs: from 40 s (18 atoms, 490 k-points) to 2.6 min (72 atoms, 28 k-points, cell with vacuum) on 16 vCPUs, summing to 13 min.", "Together these used 9.5 vCPU-hours.", "These runs were for 5 cuts of its faces together."]}}